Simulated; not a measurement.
{"what": "the O 1s, Pt 4f and Hf 4f XPS lines at a defect", "defect": "interstitial O", "place": "1.9 Å from the electrode's outer plane at interface 1", "stack": "monoclinic HfO₂(010) between Pt(111) electrodes", "series": ["XPS lines: Interstitial O at the interface, for monoclinic HfO₂ between electrodes, by the electrode", "XPS lines: Interstitials at interface 1, in a stack of monoclinic HfO₂(010) between Pt(111) electrodes, by the element"], "model": "The clean cell has 248 atoms and an area of 107 Å², with sides of 11.0 and 10.2 Å. It repeats the electrode and the oxide with no vacuum, so it's a shorted capacitor with two interfaces, whose outer planes of metal are 21.2 Å apart. The electrode is 5 atomic planes of fcc Pt(111). It's strained by +2.0% and −2.7% in the plane, to fit the oxide, which has r²SCAN's lattice. The oxide has its exact formula, with no further oxygen for the electrode. From interface 1 to 2, its planes of 8 cations have 8, 16, 16, 16, 16, 16, 16 and 8 O atoms before, between and after them. The learned potential PET-MAD annealed its faces from 2200 K, with springs that kept the electrode whole and the layers from mixing. r²SCAN took the lowest of 3 such stacks, tried 28 local disturbances on it (none of the last round lowered it by over 0.06 eV), and relaxed its atoms and period. It is one model, and a real interface has many structures.", "method": "XPS binding energies by ΔSCF in VASP 6.6.1, with plane waves to 420 eV and PAW potentials, in the meta-GGA r²SCAN, the meta-GGA LAK and the GGA PBEsol, each self-consistent. A binding energy is the total energy with one core electron taken from one atom, less the ground state's, with the atoms held. The valence electrons relax about the hole. The hole is spherical and has no spin, and the other core electrons are frozen, so there are no multiplets, spin–orbit splittings, satellites or widths. The structures were relaxed beforehand in our DFT code's r²SCAN. The runs have the one k-point (¼, ¼, 0), 0.2 eV of Gaussian smearing and no spin. The electron goes to the Fermi level, so the cell stays neutral. The hole's periodic images are removed by this study's own model of a Gaussian charge between grounded plates, with the oxide's calculated optical permittivity. The metal's electrons screen the hole, partly on its own atom, whose gain is counted in the bands within about 1 eV of the Fermi level. Holes are made only in the metal and within about 5.5 Å of it, since in so small a cell a further one and its images can pull the oxide's conduction band down to the Fermi level. The defect has the lowest form that a search found near its site, from starts that were built by rule or proposed by learned potentials. It's named as it was built, and its bonds show what it became. Only a few of the added and near atoms have a hole. Most near ones were picked for a bond to an added atom or for the largest change of their potential in our DFT code, so they aren't typical. The Fermi level sets its charge. Its own images are removed by that model too, with the static permittivity and a charge that is fitted to the far atoms' levels. The PAW files are Hf_sv_GW, O and Pt_sv_GW. Where mixing didn't settle, a run went on by direct minimisation, and any error from FEXCP is that first try's.", "known_errors": "Against measurements, this study's HSE06 values (r²SCAN's at metals) were off on average by 0.32 eV (28.4%) in 55 shifts of atoms at interfaces or defects (with the right sign in 50 of the 51 of 0.3 eV or more), 0.33 eV (12.1%) in 16 shifts between layers (with the right sign in 16 of the 16 of 0.3 eV or more) and 0.42 eV (42% of a typical shift of 1 eV) in 38 lines counted from another element's or from a metal's Fermi level. Our marks are 25% with nine right signs in ten for each of the first two groups, and 0.5 eV for the third. By those, the first misses. Without GeO₂'s values, whose miss led us to change Ge's PAW file, the first group was 0.29 eV (26.6%) off, and the first misses. 49 more measured values have no calculated one. A measured peak's assignment to a bonding is itself often inferred, and some were measured on another shell, as Ga's and Ge's 3d. Of the shifts in the first two groups, O's 12 were 0.50 eV (32.1%) off. As a test of the frozen core, HSE06's shifts between gas molecules were set against all-electron ΔSCF in PySCF: O 1s was, on average over 15 shifts, 0.02 eV (1%) off; Pt 4f was, in one shift, 0.19 eV (4%) too large; Hf 4f was, on average over 3 shifts, 0.29 eV (21%) too large. The oxide's binding energies include this model's interface dipole, and are probably too high: against 18 measurements, such stacks' barriers for electrons in our DFT code's HSE06 were 0.8 eV off on average (25%) with oxidised interfaces and 1.3 eV (42%) with stoichiometric ones, mostly too low. In r²SCAN, in two stacks on Ru, a 4 × 4 mesh of k-points lowered the metal's line by 0.12 to 0.13 eV, which can be most of a metal atom's shift, and six of the oxide's by up to 0.06 eV (6% of a shift of 1 eV). In four stacks, twice the area moved eight of the oxide's lines by −0.07 to +0.12 eV. It raised most those whose hole draws part of an electron into the oxide, as happens where the barrier is low. ", "conventions": "A shift is positive where the binding energy is higher, and counts from a layer's mean line in the clean stack: O 1s and Hf 4f from that of the monoclinic HfO₂(010) and Pt 4f from that of the electrode. A mean line is that of the layer's regular inner atoms, with their mean initial state and the mean screening of up to three of them. In the oxide they are those 3 to 5.5 Å from the metal, which screens them more than it would a thick film, and so unevenly that this zero is uncertain by a few tenths of an eV. A shift's initial-state part is that of the core's Kohn–Sham level in the ground state, and its final-state part is the rest, which comes from how the hole is screened. Each binding energy is calculated as a difference from the same line in a gas, and put on an absolute scale by the measured O 1s at 539.9 eV in H₂O (as given in Huang, J. Chem. Theory Comput., 20, 7990, 2024). A shift uses no measured value. Bader charges are our DFT code's, in r²SCAN, without the hole. Atoms keep their numbers in the clean stack. A depth counts from the plane that divides two layers, which an interface's own atoms can lie on either side of. Added atoms follow the last. A change is an atom's binding energy with the defect, less its own in the clean stack. Places in Å count from the defect's centre, with z across the layers.", "mean_lines_of_the_clean_stack": [{"line": "Pt 4f", "layer": "electrode", "inner_atoms": 16, "of_which_a_hole_counts_in_the_mean": 1, "shift_eV": "the zero", "standard_deviation_of_their_initial_state_shifts_in_PBEsol_eV": 0.04}, {"line": "Hf 4f", "layer": "monoclinic HfO₂(010)", "inner_atoms": 11, "of_which_a_hole_counts_in_the_mean": 3, "shift_eV": "the zero", "Hf 4f binding energy from the Fermi level, less that of gaseous HfF₄ from the vacuum, eV": {"r²SCAN": -8.87, "LAK": -8.72, "PBEsol": -8.86}, "standard_deviation_of_their_initial_state_shifts_in_PBEsol_eV": 0.28, "part of the line that is screening by the other layers, in the continuum model, eV": -0.22}, {"line": "O 1s", "layer": "monoclinic HfO₂(010)", "inner_atoms": 32, "of_which_a_hole_counts_in_the_mean": 3, "shift_eV": "the zero", "O 1s binding energy from the Fermi level, eV": {"r²SCAN": 530.21, "LAK": 530.18, "PBEsol": 530.38}, "standard_deviation_of_their_initial_state_shifts_in_PBEsol_eV": 0.23, "part of the line that is screening by the other layers, in the continuum model, eV": -0.31}], "the_same_atoms_in_the_clean_stack": [{"atom": "Pt76", "place": "0.3 Å outside the electrode's outer plane at interface 1", "bonds_angstrom": {"Pt80": 2.687, "Pt72": 2.718, "Pt79": 2.781, "Pt73": 2.808, "Pt75": 2.861, "Pt77": 2.893, "Pt61": 2.952, "Pt58": 2.987, "Pt62": 3.021, "Hf93": 3.132, "Hf90": 3.294}, "bader_charge": -0.34, "Pt 4f shift, eV": {"r²SCAN": -0.15, "LAK": -0.09, "PBEsol": -0.19}, "parts_of_PBEsol's_shift_eV": {"initial_state": -0.53, "final_state": 0.34}}, {"atom": "Hf93", "place": "2.9 Å into the monoclinic HfO₂(010) from the electrode's outer plane at interface 1", "bonds_angstrom": {"O109": 1.994, "O85": 2.046, "O81": 2.071, "O97": 2.126, "O101": 2.313, "O105": 2.426, "Pt76": 3.132}, "bader_charge": 2.63, "Hf 4f shift, eV": {"r²SCAN": -0.3, "LAK": -0.31, "PBEsol": -0.27}, "parts_of_PBEsol's_shift_eV": {"initial_state": 0.1, "final_state": -0.37}, "Hf 4f binding energy from the Fermi level, less that of gaseous HfF₄ from the vacuum, eV": {"r²SCAN": -9.17, "LAK": -9.03, "PBEsol": -9.13}, "its_gain_of_electrons_with_the_hole_in_r²SCAN": 0.11}, {"atom": "O97", "place": "3.6 Å into the monoclinic HfO₂(010) from the electrode's outer plane at interface 1", "bonds_angstrom": {"Hf89": 2.032, "Hf113": 2.109, "Hf93": 2.126}, "bond_angles_degrees": [115, 115, 126], "bader_charge": -1.36, "O 1s shift, eV": {"r²SCAN": -0.24, "LAK": -0.23, "PBEsol": -0.25}, "parts_of_PBEsol's_shift_eV": {"initial_state": -0.14, "final_state": -0.11}, "O 1s binding energy from the Fermi level, eV": {"r²SCAN": 529.97, "LAK": 529.95, "PBEsol": 530.12}, "its_gain_of_electrons_with_the_hole_in_r²SCAN": 0.0}], "with_the_defect": [{"place": "1.9 Å into the monoclinic HfO₂(010) from the electrode's outer plane at interface 1", "new_bonds_angstrom": {"Pt76–O249": 2.0, "Hf90–O249": 2.06, "Hf93–O249": 2.07}, "atoms_with_a_hole": [{"atom": "O249", "which": "added", "place": "1.9 Å into the monoclinic HfO₂(010) from the electrode's outer plane at interface 1", "bonds_angstrom": {"Pt76": 2.003, "Hf90": 2.056, "Hf93": 2.068}, "bond_angles_degrees": [117, 119, 119], "bader_charge": -1.17, "O 1s shift, eV": {"r²SCAN": -0.83, "LAK": -0.89, "PBEsol": -0.73}, "parts_of_PBEsol's_shift_eV": {"initial_state": -0.04, "final_state": -0.69}, "O 1s binding energy from the Fermi level, eV": {"r²SCAN": 529.38, "LAK": 529.29, "PBEsol": 529.65}, "its_gain_of_electrons_with_the_hole_in_r²SCAN": -0.03}, {"atom": "Pt76", "which": "bonded to the added O", "place": "in the electrode's outer plane at interface 1", "bonds_angstrom": {"O249": 2.003, "Pt80": 2.701, "Pt58": 2.73, "Pt62": 2.737, "Pt72": 2.751, "Pt61": 2.756, "Pt73": 2.818, "Pt79": 2.834, "Pt77": 2.93, "Pt75": 2.957}, "bader_charge": 0.23, "Pt 4f shift, eV": {"r²SCAN": 0.49, "LAK": 0.54, "PBEsol": 0.42}, "parts_of_PBEsol's_shift_eV": {"initial_state": 0.28, "final_state": 0.14}, "change_eV": {"r²SCAN": 0.63, "LAK": 0.63, "PBEsol": 0.61}, "parts_of_PBEsol's_change_eV": {"initial_state": 0.81, "final_state": -0.2}}, {"atom": "Hf93", "which": "bonded to the added O", "place": "2.9 Å into the monoclinic HfO₂(010) from the electrode's outer plane at interface 1", "bonds_angstrom": {"O109": 2.03, "O85": 2.053, "O249": 2.068, "O81": 2.104, "O97": 2.216, "O101": 2.248, "O105": 2.57}, "bader_charge": 2.7, "Hf 4f shift, eV": {"r²SCAN": -0.5, "LAK": -0.51, "PBEsol": -0.46}, "parts_of_PBEsol's_shift_eV": {"initial_state": -0.23, "final_state": -0.23}, "Hf 4f binding energy from the Fermi level, less that of gaseous HfF₄ from the vacuum, eV": {"r²SCAN": -9.38, "LAK": -9.23, "PBEsol": -9.33}, "its_gain_of_electrons_with_the_hole_in_r²SCAN": 0.06, "change_eV": {"r²SCAN": -0.2, "LAK": -0.19, "PBEsol": -0.2}, "parts_of_PBEsol's_change_eV": {"initial_state": -0.33, "final_state": 0.13}}, {"atom": "O97", "which": "2.6 Å from the defect's centre", "place": "3.7 Å into the monoclinic HfO₂(010) from the electrode's outer plane at interface 1", "bonds_angstrom": {"Hf89": 2.022, "Hf113": 2.068, "Hf93": 2.216}, "bond_angles_degrees": [113, 115, 122], "bader_charge": -1.34, "O 1s shift, eV": {"r²SCAN": -0.56, "LAK": -0.56, "PBEsol": -0.54}, "parts_of_PBEsol's_shift_eV": {"initial_state": -0.48, "final_state": -0.06}, "O 1s binding energy from the Fermi level, eV": {"r²SCAN": 529.65, "LAK": 529.62, "PBEsol": 529.83}, "its_gain_of_electrons_with_the_hole_in_r²SCAN": 0.0, "change_eV": {"r²SCAN": -0.32, "LAK": -0.32, "PBEsol": -0.29}, "parts_of_PBEsol's_change_eV": {"initial_state": -0.34, "final_state": 0.05}}], "near_atoms_angstrom": {"O249": [0.0, 0.0, 0.0], "Pt76": [0.05, 0.24, -1.99], "Hf90": [0.24, -1.89, 0.77], "Hf93": [-1.09, 1.38, 1.09], "O105": [-0.42, -0.73, 2.38], "O97": [0.98, 1.44, 1.88], "O86": [-1.83, -1.99, 0.21], "O81": [-2.69, 0.69, -0.08], "O83": [2.84, 0.08, 0.02], "Pt79": [1.3, -2.29, -1.74], "Hf89": [2.57, 1.91, 0.72], "Pt75": [-1.48, -2.29, -1.86], "O104": [1.97, -1.77, 2.03], "Pt72": [-2.7, 0.25, -2.04], "Pt80": [2.75, 0.1, -2.0], "Pt73": [-1.05, 2.82, -1.8], "O85": [-1.46, 3.22, 0.25]}, "PBEsol's initial-state changes of the near atoms' lines, with no hole, eV": {"Pt76 4f": 0.81, "Hf90 4f": -0.26, "Hf93 4f": -0.33, "O105 1s": -0.37, "O97 1s": -0.34, "O86 1s": -0.21, "O81 1s": -0.21, "O83 1s": -0.13, "Pt79 4f": -0.14, "Hf89 4f": -0.02, "Pt75 4f": -0.07, "O104 1s": -0.13, "Pt72 4f": -0.08, "Pt80 4f": -0.04, "Pt73 4f": -0.04, "O85 1s": -0.05}}], "agreement_of_the_functionals_on_the_changes": {"margin": 0.1, "all methods": {"on_each_atom's_sign": {"agree": 3, "disagree": 0}, "on_each_pair's_order": {"agree": 2, "disagree": 0, "too_close_to_tell": 1}}, "LAK against r²SCAN": {"on_each_atom's_sign": {"agree": 3, "disagree": 0}, "on_each_pair's_order": {"agree": 3, "disagree": 0}, "mean_difference": 0.00333, "mean_absolute_difference_as_percent_of_the_mean_size": 0.9, "mean_absolute_difference_in_changes_between_atoms_as_percent_of_their_mean_size": 1.1}, "PBEsol against r²SCAN": {"on_each_atom's_sign": {"agree": 3, "disagree": 0}, "on_each_pair's_order": {"agree": 2, "disagree": 0, "too_close_to_tell": 1}, "mean_difference": 0.00333, "mean_absolute_difference_as_percent_of_the_mean_size": 4.3, "mean_absolute_difference_in_changes_between_atoms_as_percent_of_their_mean_size": 5.3}}, "median minutes for one hole on 32 CPUs, with each functional starting from the last one's orbitals": {"PBEsol": 23.3, "r²SCAN": 18.6, "LAK": 22.0}, "run_times": ["single points of the ground state in VASP, in PBEsol, then r²SCAN, then LAK, 2 runs (248 to 249 atoms): 3,630 to 4,120 s each on 32 vCPUs (AMD EPYC, Intel Xeon).", "single points with a core hole in VASP, in PBEsol, then r²SCAN, then LAK, 14 runs (248 to 249 atoms): 2,710 to 5,925 s each on 32 vCPUs (AMD EPYC, Intel Xeon)."]}